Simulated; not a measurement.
{"formula": "Fr3Co2Cl8", "space_group": "R-3m", "property": "band gap", "method": {"name": "HSE06, without phonons or spin–orbit coupling", "program": "The DFT code, with its own PAW data", "known_error": "In our tests on 44 magnetic insulators of 3d metals, HSE06 missed the measured gap, mostly an edge of absorption, by 0.7 eV on average, and was usually too wide."}, "notes": ["HSE06 can hold up moments and open a false gap in a compound that is really a metal, as many with one d electron or a mixed valence are.", "HSE06 with spin–orbit coupling isn't set up here for magnets.", "Spin–orbit coupling, which is left out, may change this gap.", "The remaining notes are on the crystal's structure and ground state.", "Nearly all the compounds of Fr from which the hull is built are copies of like elements' compounds, so a missing competing phase is likelier than usual.", "r²SCAN+U+rVV10 can choose the wrong magnetic order, or give one to a crystal that really has none."], "caution": "The crystal's structure or ground state is in some doubt; see the notes after the results.", "structure": {"cell": {"a": 7.211, "c": 28.329}, "sites": [["Fr", "3a", 0, 0, 0], ["Fr", "6c", 0, 0, 0.2082], ["Co", "6c", 0, 0, 0.4096], ["Cl", "6c", 0, 0, 0.3314], ["Cl", "18h", 0.1667, 0.8333, 0.5629]], "relaxed_in": "r²SCAN+U+rVV10 (U = 2.3 eV on Co)", "starting_structure": "a guess, made by putting other elements into another crystal's structure, with its cell estimated from like compounds, by learned potentials and a fit to DFT's volumes"}, "values": {"band_gap_eV": 0.49, "gap_type": null, "least_direct_gap_eV": null, "band_gap_with_spin_orbit_eV": null, "sizes_of_the_largest_moments_within_atomic_spheres_μB": {"Co": 3.0, "Cl": 0.18}}, "ground_state": {"method": "r²SCAN+U+rVV10", "program": "dft", "energy_above_hull_meV_per_atom": 45, "band_gap_eV": 0.0, "band_gap_with_spin_orbit_eV": 0.0, "magnetic_order": "antiferromagnetic", "kind_of_order_is_decided_in_this_method": false}, "notes_on_the_results": {"notes": ["The band edges were sought over the whole zone, but the least direct gap wasn't.", "HSE06's state is the lowest that the DFT code found in a search among other orbitals, spin states and valences, in the ground state's cell and magnetic order.", "It lies 3.8 meV per atom below the state that HSE06 reaches without a search, which has no gap.", "Atoms of Co whose moments are alike in size in r²SCAN+U+rVV10, at about 2.72 μB, have from 2.61 to 3.01 μB in it.", "Its electrons have less symmetry than the structure, which wasn't relaxed in that state.", "A distortion would probably widen the gap.", "The search can miss a lower state, and doesn't try orders of the charges or orbitals that need a larger cell.", "The gap is from a k-mesh of 9 points, and changes by under 1% on one of 32.", "The remaining notes are on the crystal's structure and ground state.", "The magnetic order is undecided, since the lowest states are too close to rank with confidence.", "In its magnetic order, a distortion strains the crystal by up to 0.6% and shifts atoms by up to 0.03 Å, which is averaged out in the structure that is given.", "The crystal comes out as a metal with its U, which suits insulators: a U favours moments, and an order of charges or orbitals that would open a gap can be missed."]}, "run_times": {"this_property": ["HSE06 single point (26 atoms, 9 k-points, spin-polarised): 22 s on 16 vCPUs (Intel Xeon).", "HSE06 search for a lower state of the electrons (26 atoms, 9 k-points, spin-polarised): 16 min on 16 vCPUs (Intel Xeon).", "HSE06 single point with a search for the band edges (26 atoms, 9 k-points, spin-polarised): 63 s on 16 vCPUs (Intel Xeon).", "HSE06 single point with a search for the band edges, on a denser k-mesh (26 atoms, 32 k-points, spin-polarised): 2.7 min on 16 vCPUs (Intel Xeon).", "Together these used 5.5 vCPU-hours."]}}